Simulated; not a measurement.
{"formula": "FeP2O6", "space_group": "C2/c", "property": "band gap", "method": {"name": "HSE06, without phonons or spin–orbit coupling", "program": "dft", "known_error": "In our tests on 44 magnetic insulators of 3d metals, HSE06 missed the measured gap, mostly an edge of absorption, by 0.7 eV on average, and was usually too wide."}, "notes": ["Whether the gap is direct is judged in the zone of the magnetic cell, which is twice as large as the crystal's primitive cell and folds its bands.", "Excitations within a partly filled d shell can absorb light far below this gap.", "The remaining notes are on the crystal's structure and ground state.", "r²SCAN+U can choose the wrong magnetic order, or give one to a crystal that really has none."], "structure": {"cell": {"a": 11.972, "b": 8.397, "c": 9.97, "beta": 118.84}, "sites": [["Fe", "4c", 0.25, 0.25, 0], ["Fe", "4e", 0, 0.5501, 0.25], ["P", "8f", 0.0108, 0.2352, 0.4779], ["P", "8f", 0.1942, 0.0056, 0.6974], ["O", "8f", 0.0371, 0.3744, 0.4083], ["O", "8f", 0.0452, 0.2591, 0.9166], ["O", "8f", 0.0777, 0.113, 0.1548], ["O", "8f", 0.1401, 0.1362, 0.5644], ["O", "8f", 0.2029, 0.4197, 0.8187], ["O", "8f", 0.2273, 0.077, 0.8471]], "relaxed_in": "r²SCAN+U (U = 2.5 eV on Fe)", "starting_structure": "a measured one from the Crystallography Open Database"}, "values": {"band_gap_eV": 3.97, "gap_type": "direct", "least_direct_gap_eV": 3.97, "sizes_of_the_largest_moments_within_atomic_spheres_μB": {"Fe": 3.48}}, "ground_state": {"method": "r²SCAN+U", "program": "dft", "energy_above_hull_meV_per_atom": 0, "band_gap_eV": 3.28, "magnetic_order": "antiferromagnetic"}, "run_times": {"this_property": ["HSE06 single point with band energies (72 atoms, 8 k-points, bands at 1 k-point, spin-polarised): 2.7 min on 32 vCPUs (AMD EPYC)."]}}